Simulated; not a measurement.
{"formula": "Ba2MgAsP", "space_group": "Cmc2_1", "property": "Seebeck coefficient against doping and temperature", "of": {"carriers": "electrons"}, "method": {"name": "Boltzmann equation at a constant relaxation time, on r²SCAN's bands with spin–orbit coupling and without rVV10", "program": "The DFT code and BoltzTraP2 26.3.1", "known_error": "In our only tests with gaps over 1 eV in r²SCAN, on three oxides and TiCoSb, whose gaps reach 2.2 eV, it fell short of all 14 measured coefficients, typically by a third. Our checks add no k-points between the lines that a note describes, so a value can occasionally be off by several times what they show, above all where many bands cross near an edge, as in a supercell."}, "notes": ["Each mass is that of one parabolic band with as many electrons and the same conductivity or Seebeck coefficient.", "The values without an axis are for grains of all orientations side by side.", "While one sign of carrier conducts, the coefficient depends on how the relaxation time changes with energy, and not on its length. The second set of values has scattering in proportion to the density of states, which in doped crystals missed measurements by more, nearly always falling short, and sometimes had the wrong sign.", "Doping only moves the Fermi level in the static crystal's bands, which is crude at 10²¹ per cm³. Phonon drag and polarons are left out, and whether the crystal can be so doped or so heated isn't calculated."], "caution": "Some of these results are doubtful; see the notes after them.", "structure": {"cell": {"a": 4.509, "b": 17.039, "c": 8.137}, "sites": [["Ba", "4a", 0, 0.0446, 0], ["Ba", "4a", 0, 0.2064, 0.3359], ["Mg", "4a", 0, 0.4058, 0.1432], ["As", "4a", 0, 0.4427, 0.8047], ["P", "4a", 0, 0.1666, 0.7128]], "relaxed_in": "r²SCAN+rVV10", "starting_structure": "a calculated one from the Open Quantum Materials Database"}, "values": {"net_doping_per_cm3": [1e+18, 1e+19, 1e+20, 1e+21], "seebeck_coefficient_microvolt_per_K": {"300 K": [-415, -224, -76, -36], "600 K": [-511, -316, -144, -71], "900 K": [-576, -385, -206, -99]}, "seebeck_coefficient_with_scattering_by_density_of_states_microvolt_per_K": {"300 K": [-367, -178, -42, -3], "600 K": [-452, -256, -82, 7], "900 K": [-501, -306, -121, 0]}, "seebeck_coefficient_by_axis_microvolt_per_K": {"a": {"300 K": [-415, -224, -76, -31], "600 K": [-511, -316, -143, -61], "900 K": [-572, -382, -200, -86]}, "b": {"300 K": [-412, -221, -70, -23], "600 K": [-499, -303, -124, -48], "900 K": [-550, -358, -173, null]}, "c": {"300 K": [-415, -224, -77, -49], "600 K": [-519, -324, -160, -94], "900 K": [-602, -413, -238, -129]}}, "conductivity_over_relaxation_time_1e18_per_ohm_m_s": {"300 K": [0.06, 0.6, 5.5, 35], "600 K": [0.056, 0.55, 5.1, 34], "900 K": [0.05, 0.49, 4.6, 32]}, "conductivity_over_relaxation_time_by_axis_1e18_per_ohm_m_s": {"a": {"300 K": [0.12, 1.1, 11, 64], "600 K": [0.11, 1.1, 9.9, 61], "900 K": [0.096, 0.94, 8.8, 56]}, "b": {"300 K": [0.029, 0.29, 2.5, 8.4], "600 K": [0.026, 0.25, 2.2, 8.4], "900 K": [0.021, 0.21, 1.8, 8.1]}, "c": {"300 K": [0.037, 0.36, 3.3, 34], "600 K": [0.034, 0.34, 3.3, 33], "900 K": [0.033, 0.33, 3.2, 32]}}, "undoped_seebeck_coefficient_microvolt_per_K": {"600 K": -304, "900 K": -266}, "undoped_seebeck_coefficient_with_scattering_by_density_of_states_microvolt_per_K": {"600 K": -594, "900 K": -455}, "undoped_seebeck_coefficient_by_axis_microvolt_per_K": {"a": {"600 K": -298, "900 K": -259}, "b": {"600 K": -359, "900 K": -293}, "c": {"600 K": -286, "900 K": -270}}, "undoped_conductivity_over_relaxation_time_1e18_per_ohm_m_s": {"600 K": 9.2e-05, "900 K": 0.006}, "undoped_conductivity_over_relaxation_time_by_axis_1e18_per_ohm_m_s": {"a": {"600 K": 0.00018, "900 K": 0.011}, "b": {"600 K": 4.1e-05, "900 K": 0.0024}, "c": {"600 K": 5.7e-05, "900 K": 0.004}}, "undoped_carriers_of_each_sign_per_cm3": {"600 K": 1100000000000000.0, "900 K": 8.2e+16}, "fermi_level_above_the_conduction_band_bottom_eV": {"300 K": [-0.06, 0.01, 0.13, 0.42], "600 K": [-0.18, -0.05, 0.11, 0.4], "900 K": [-0.32, -0.14, 0.07, 0.37]}, "conductivity_mass_in_electron_masses": {"300 K": [0.47, 0.47, 0.51, 0.79], "600 K": [0.51, 0.51, 0.55, 0.83], "900 K": [0.57, 0.57, 0.61, 0.88]}, "seebeck_mass_in_electron_masses": {"300 K": [0.54, 0.54, 0.56, 1.2], "600 K": [0.57, 0.58, 0.62, 1.2], "900 K": [0.66, 0.67, 0.72, 1.2]}, "highest_power_factor_over_relaxation_time_1e10_W_per_m_K2_s": {"300 K": 4.9, "600 K": 17, "900 K": 31}, "doping_at_that_power_factor_per_cm3": {"300 K": 8e+20, "600 K": 1e+21, "900 K": 1e+21}, "seebeck_coefficient_at_that_power_factor_microvolt_per_K": {"300 K": -41, "600 K": -71, "900 K": -99}, "with_a_coefficient_of_at_least_100_microvolt_per_K": {"highest_power_factor_over_relaxation_time_1e10_W_per_m_K2_s": {"300 K": 3.6, "600 K": 12, "900 K": 31}, "doping_at_that_power_factor_per_cm3": {"300 K": 3e+19, "600 K": 3e+20, "900 K": 1e+21}, "seebeck_coefficient_at_that_power_factor_microvolt_per_K": {"300 K": -137, "600 K": -100, "900 K": -100}}, "gap_of_these_bands_eV": 1.1}, "ground_state": {"method": "r²SCAN+rVV10", "program": "dft", "energy_above_hull_meV_per_atom": 1, "magnetic_order": "none"}, "notes_on_the_results": {"notes": ["The bands have a gap of 1.10 eV, against a gap of 1.12 eV without spin–orbit coupling.", "Within 0.3 eV of their bottom, the conduction bands have minima at the zone-boundary point k = (0, 1, 0) (one valley). Here k is in the reciprocal axes of the conventional cell. Valleys with a barrier of under 15 meV between them count as one. Where two bands cross, the interpolation can make the crossing look like a valley.", "The sums count the calculated bands' states within 1.2 eV of the band edges, with BoltzTraP2's limit on the Fermi function's argument (fd._FD_XMAX) set to 60. For the second set, our script finds the mean squared velocity at each energy in bins of 0.005 meV, on up to eight randomly shifted k-meshes.", "BoltzTraP2 interpolated the bands from 334 k-points that symmetry leaves distinct, and misses further points near the edges by about 1 meV. The crystal's lattice planes lie up to 8.5 Å apart, so each k-point near a band edge was put on a line of 16 across the zone, at right angles to those planes. As a check, the sums were repeated with lines of half as many, and with a Fourier series that is smoother from one line to the next, each time with other random shifts. That changes the given tables of Seebeck coefficients and conductivities by 5% or less, with a coefficient's size taken as at least 86 μV/K and at most 500. Any that it changes by over 5%, or doesn't give, is null, as is an axis's coefficient wherever its conductivity is. So is any mass or power factor that rests on one, or itself changes by over 10%, or whose best doping isn't settled.", "The undoped values hang on the gap, and the coefficient above all on the assumption that electrons and holes have the same relaxation time. At 600 and 900 K they hold only for a perfect crystal, since a real one's defects can outnumber so few carriers. At 300 K so few carriers cross the gap that they aren't given.", "The highest power factor is sought among the dopings of 10¹⁷ to 10²¹ per cm³ that give the coefficient the carriers' own sign, and leave the Fermi level within 0.5 eV of the gap. At 600 and 900 K it is still rising at one of those limits. At 300, 600 and 900 K its coefficient is under 100 μV/K in size, so the carriers' own conduction of heat would leave a poor thermoelectric.", "The remaining notes are on the crystal's structure and ground state.", "At its size, the gap in r²SCAN+rVV10 is typically 20 to 40% too narrow, by our tests, and can be under half the real one."]}, "run_times": {"this_property": ["r²SCAN single point, 2 runs (10 atoms): 10 s (45 k-points) and 25 s (144 k-points) on 4 vCPUs (AMD EPYC).", "r²SCAN single point with band energies, 2 runs (10 atoms, 45 k-points): 18 s (bands at 17 k-points) and 28 s (bands at 62 k-points) on 4 vCPUs (AMD EPYC).", "r²SCAN+SOC single point with band energies, 3 runs (10 atoms, 45 k-points): from 36 s (bands at 34 k-points) to 49 s (bands at 81 k-points) on 16 vCPUs (Intel Xeon), summing to 2.0 min.", "r²SCAN+SOC single point with band energies (10 atoms, 45 k-points, bands at 193 k-points): 2.9 min on 16 vCPUs (Intel Xeon).", "BoltzTraP2, band interpolation and Boltzmann transport, 3 runs (10 atoms, 20 bands): from 14 s (221 irreducible k-points) to 16 s (334 irreducible k-points) on 4 vCPUs (Intel Xeon), summing to 44 s.", "BoltzTraP2, band interpolation and search for valleys (10 atoms, 20 bands, 147 irreducible k-points): 2 s on 4 vCPUs (AMD EPYC).", "Together these used 87 vCPU-minutes."]}}